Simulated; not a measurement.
{"formula": "Ca4PdO6", "space_group": "R-3c", "property": "infrared spectrum", "method": {"name": "r²SCAN, from the harmonic vibrations at Γ and the Born charges", "program": "dft", "known_error": "In our tests of r²SCAN on 200 measured infrared and Raman lines of 41 crystals, half of the frequencies were within 1.6% and nine in ten within 7%, soft ones worst, but no intensity was compared with a measurement."}, "notes": ["By symmetry, the optical modes are 4A1g + 10Eg, seen in Raman spectra alone; 6A2u + 11Eu, seen in infrared spectra alone; and 5A1u + 6A2g, seen in neither.", "The lines are at their harmonic, transverse frequencies. Stability away from Γ wasn't calculated. Intensities are areas, averaged over directions and for a mole of the formula as it's written. A relative one has the largest as 100, and is null where symmetry forbids the line. Brackets give the direction of the field that is absorbed. Only the main shares of the kinetic energy are given. A line with no motion named may still stretch bonds.", "The remaining notes are on the crystal's structure and ground state.", "In our tests on compounds of Rh, Ir, Pd, Pt or Au with oxygen or a halogen, the gap in r²SCAN was typically 30 to 50% narrower than HSE06's, which may itself be too wide."], "caution": "Some of these results are doubtful; see the notes after them.", "structure": {"cell": {"a": 9.28, "c": 11.182}, "sites": [["Ca", "6a", 0, 0, 0.25], ["Ca", "18e", 0.3662, 0, 0.25], ["Pd", "6b", 0, 0, 0], ["O", "36f", 0.0331, 0.1917, 0.3957]], "relaxed_in": "r²SCAN", "starting_structure": "a calculated one from the Materials Project"}, "values": {"infrared_active_lines": 17, "strongest_line_cm-1": 508, "its_intensity_km_per_mol": 1348, "total_intensity_km_per_mol": 7383, "highest_polar_longitudinal_frequency_cm-1": 637, "lines": [{"frequency_cm-1": 114, "symmetry": "Eg", "relative_intensity": null, "raman_active": true, "kinetic_energy": "Ca 70%, O 30%"}, {"frequency_cm-1": 146, "symmetry": "Eu (⊥ c)", "relative_intensity": 35, "raman_active": false, "kinetic_energy": "Ca 62%, Pd 23%"}, {"frequency_cm-1": 152, "symmetry": "A2g", "relative_intensity": null, "raman_active": false, "kinetic_energy": "Ca 53%, O 47%"}, {"frequency_cm-1": 153, "symmetry": "A1g", "relative_intensity": null, "raman_active": true, "kinetic_energy": "Ca 100%"}, {"frequency_cm-1": 159, "symmetry": "Eu (⊥ c)", "relative_intensity": 5, "raman_active": false, "kinetic_energy": "Pd 43%, O 31%, Ca 27%", "motion": "shifts PdO₆ groups"}, {"frequency_cm-1": 166, "symmetry": "Eg", "relative_intensity": null, "raman_active": true, "kinetic_energy": "Ca 96%"}, {"frequency_cm-1": 169, "symmetry": "A2u (∥ c)", "relative_intensity": 18, "raman_active": false, "kinetic_energy": "Ca 66%, O 18%, Pd 17%"}, {"frequency_cm-1": 182, "symmetry": "A2u (∥ c)", "relative_intensity": 12, "raman_active": false, "kinetic_energy": "Ca 84%"}, {"frequency_cm-1": 185, "symmetry": "Eu (⊥ c)", "relative_intensity": 27, "raman_active": false, "kinetic_energy": "Ca 70%, Pd 20%"}, {"frequency_cm-1": 191, "symmetry": "A1u", "relative_intensity": null, "raman_active": false, "kinetic_energy": "Pd 55%, O 28%, Ca 17%", "motion": "shifts PdO₆ groups"}, {"frequency_cm-1": 192, "symmetry": "A2g", "relative_intensity": null, "raman_active": false, "kinetic_energy": "O 54%, Ca 46%"}, {"frequency_cm-1": 218, "symmetry": "A1u", "relative_intensity": null, "raman_active": false, "kinetic_energy": "Ca 76%"}, {"frequency_cm-1": 220, "symmetry": "A1g", "relative_intensity": null, "raman_active": true, "kinetic_energy": "O 100%", "motion": "turns PdO₆ groups"}, {"frequency_cm-1": 222, "symmetry": "Eg", "relative_intensity": null, "raman_active": true, "kinetic_energy": "Ca 83%, O 17%"}, {"frequency_cm-1": 240, "symmetry": "A2g", "relative_intensity": null, "raman_active": false, "kinetic_energy": "Ca 91%"}, {"frequency_cm-1": 244, "symmetry": "Eu (⊥ c)", "relative_intensity": 77, "raman_active": false, "kinetic_energy": "Ca 87%"}, {"frequency_cm-1": 256, "symmetry": "Eg", "relative_intensity": null, "raman_active": true, "kinetic_energy": "O 77%, Ca 23%", "motion": "turns PdO₆ groups"}, {"frequency_cm-1": 265, "symmetry": "Eu (⊥ c)", "relative_intensity": 6, "raman_active": false, "kinetic_energy": "Ca 91%"}, {"frequency_cm-1": 265, "symmetry": "A2u (∥ c)", "relative_intensity": 0, "raman_active": false, "kinetic_energy": "O 77%, Ca 21%", "motion": "bends PdO₆ groups"}, {"frequency_cm-1": 290, "symmetry": "Eg", "relative_intensity": null, "raman_active": true, "kinetic_energy": "Ca 62%, O 38%"}, {"frequency_cm-1": 315, "symmetry": "A2g", "relative_intensity": null, "raman_active": false, "kinetic_energy": "Ca 64%, O 36%"}, {"frequency_cm-1": 318, "symmetry": "Eg", "relative_intensity": null, "raman_active": true, "kinetic_energy": "O 53%, Ca 47%"}, {"frequency_cm-1": 321, "symmetry": "A2u (∥ c)", "relative_intensity": 36, "raman_active": false, "kinetic_energy": "Ca 59%, O 29%"}, {"frequency_cm-1": 325, "symmetry": "Eu (⊥ c)", "relative_intensity": 6, "raman_active": false, "kinetic_energy": "O 76%, Pd 20%", "motion": "bends PdO₆ groups"}, {"frequency_cm-1": 326, "symmetry": "A1u", "relative_intensity": null, "raman_active": false, "kinetic_energy": "O 89%", "motion": "bends PdO₆ groups"}, {"frequency_cm-1": 348, "symmetry": "Eu (⊥ c)", "relative_intensity": 3, "raman_active": false, "kinetic_energy": "O 87%", "motion": "bends PdO₆ groups"}, {"frequency_cm-1": 367, "symmetry": "Eg", "relative_intensity": null, "raman_active": true, "kinetic_energy": "O 86%", "motion": "bends PdO₆ groups"}, {"frequency_cm-1": 377, "symmetry": "Eu (⊥ c)", "relative_intensity": 1, "raman_active": false, "kinetic_energy": "O 96%", "motion": "bends PdO₆ groups"}, {"frequency_cm-1": 390, "symmetry": "Eg", "relative_intensity": null, "raman_active": true, "kinetic_energy": "O 96%", "motion": "bends PdO₆ groups"}, {"frequency_cm-1": 412, "symmetry": "A2u (∥ c)", "relative_intensity": 82, "raman_active": false, "kinetic_energy": "O 73%, Ca 19%", "motion": "bends PdO₆ groups"}, {"frequency_cm-1": 423, "symmetry": "Eu (⊥ c)", "relative_intensity": 15, "raman_active": false, "kinetic_energy": "O 92%", "motion": "bends PdO₆ groups"}, {"frequency_cm-1": 424, "symmetry": "A2g", "relative_intensity": null, "raman_active": false, "kinetic_energy": "O 55%, Ca 45%"}, {"frequency_cm-1": 449, "symmetry": "A1g", "relative_intensity": null, "raman_active": true, "kinetic_energy": "O 100%", "motion": "bends PdO₆ groups"}, {"frequency_cm-1": 485, "symmetry": "A1u", "relative_intensity": null, "raman_active": false, "kinetic_energy": "O 88%", "motion": "bends PdO₆ groups"}, {"frequency_cm-1": 499, "symmetry": "A2u (∥ c)", "relative_intensity": 61, "raman_active": false, "kinetic_energy": "O 65%, Pd 27%", "motion": "stretches Pd–O antisymmetrically"}, {"frequency_cm-1": 508, "symmetry": "Eu (⊥ c)", "relative_intensity": 100, "raman_active": false, "kinetic_energy": "O 72%, Pd 26%", "motion": "stretches Pd–O antisymmetrically"}, {"frequency_cm-1": 543, "symmetry": "A1u", "relative_intensity": null, "raman_active": false, "kinetic_energy": "O 84%, Pd 16%", "motion": "stretches Pd–O antisymmetrically"}, {"frequency_cm-1": 556, "symmetry": "Eg", "relative_intensity": null, "raman_active": true, "kinetic_energy": "O 100%", "motion": "stretches Pd–O antisymmetrically"}, {"frequency_cm-1": 559, "symmetry": "Eu (⊥ c)", "relative_intensity": 63, "raman_active": false, "kinetic_energy": "O 80%, Pd 18%", "motion": "stretches Pd–O antisymmetrically"}, {"frequency_cm-1": 575, "symmetry": "Eg", "relative_intensity": null, "raman_active": true, "kinetic_energy": "O 99%", "motion": "stretches Pd–O antisymmetrically"}, {"frequency_cm-1": 586, "symmetry": "A2g", "relative_intensity": null, "raman_active": false, "kinetic_energy": "O 98%", "motion": "stretches Pd–O symmetrically"}, {"frequency_cm-1": 600, "symmetry": "A1g", "relative_intensity": null, "raman_active": true, "kinetic_energy": "O 100%", "motion": "stretches Pd–O symmetrically"}]}, "ground_state": {"method": "r²SCAN", "program": "dft", "energy_above_hull_meV_per_atom": 0, "magnetic_order": "none"}, "notes_on_the_results": {"notes": ["The second strongest line, at 412 cm⁻¹, is 82% as strong as the strongest, so a small error could make them change places.", "The Born charges, as means over directions and each element's atoms, are 2.52 for Ca, 2.22 for Pd and −2.05 for O."]}, "run_times": {"this_property": ["r²SCAN DFPT Γ-point phonons, permittivity and Born charges with their ground state (22 atoms, 54 k-points, 54-point k-mesh for the density and further k-points of its own for the field's response): 77 s on 16 vCPUs (AMD EPYC)."]}}